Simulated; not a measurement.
{"formula": "Sb2O(SO4)(TeO3)", "space_group": "P-1", "property": "Seebeck coefficient against doping and temperature", "of": {"carriers": "holes"}, "method": {"name": "Boltzmann equation at a constant relaxation time, on HSE06's bands with spin–orbit coupling, as our own script fitted them to its levels and r²SCAN's", "program": "The DFT code and BoltzTraP2 26.3.1", "known_error": "In our only tests with gaps over 1 eV in r²SCAN, on three oxides and TiCoSb, whose gaps reach 2.2 eV, it fell short of all 14 measured coefficients, typically by a third. Our checks add no k-points between the lines that a note describes, so a value can occasionally be off by several times what they show, above all where many bands cross near an edge, as in a supercell."}, "notes": ["Each mass is that of one parabolic band with as many holes and the same conductivity or Seebeck coefficient.", "The values without an axis are for grains of all orientations side by side. In so low a symmetry the axes are the conductivity's principal ones, which are found anew at each doping and temperature.", "While one sign of carrier conducts, the coefficient depends on how the relaxation time changes with energy, and not on its length. The second set of values has scattering in proportion to the density of states, which in doped crystals missed measurements by more, nearly always falling short, and sometimes had the wrong sign.", "Doping only moves the Fermi level in the static crystal's bands, which is crude at 10²¹ per cm³. Phonon drag and polarons are left out, and whether the crystal can be so doped or so heated isn't calculated.", "The remaining notes are on the crystal's structure and ground state.", "The gap in r²SCAN is typically 20 to 30% too narrow, by our tests."], "caution": "Some of these results are doubtful; see the notes after them.", "structure": {"cell": {"a": 5.631, "b": 7.328, "c": 9.638, "alpha": 96.9, "beta": 90.74, "gamma": 110.42}, "sites": [["Sb", "2i", 0.1509, 0.1256, 0.1936], ["Sb", "2i", 0.1514, 0.8353, 0.5015], ["Te", "2i", 0.2194, 0.5348, 0.7677], ["S", "2i", 0.3991, 0.7492, 0.1104], ["O", "2i", 0.0555, 0.0337, 0.3819], ["O", "2i", 0.0593, 0.7039, 0.7036], ["O", "2i", 0.1468, 0.3818, 0.5853], ["O", "2i", 0.276, 0.861, 0.2103], ["O", "2i", 0.2671, 0.5385, 0.1165], ["O", "2i", 0.3312, 0.1895, 0.8469], ["O", "2i", 0.3629, 0.7954, 0.9666], ["O", "2i", 0.4685, 0.3117, 0.2973]], "relaxed_in": "r²SCAN", "starting_structure": "a calculated one from the Open Quantum Materials Database"}, "values": {"net_doping_per_cm3": [1e+18, 1e+19, 1e+20, 1e+21], "seebeck_coefficient_microvolt_per_K": {"300 K": [568, 371, 189, 92], "600 K": [690, 492, 300, 133], "900 K": [745, 547, 350, 163]}, "seebeck_coefficient_with_scattering_by_density_of_states_microvolt_per_K": {"300 K": [506, 309, 120, 13], "600 K": [600, 403, 209, 58], "900 K": [666, 468, 273, 102]}, "seebeck_coefficient_by_axis_microvolt_per_K": {"best conducting": {"300 K": [569, 372, 191, 92], "600 K": [690, 492, 300, 129], "900 K": [741, 543, 346, 156]}, "second": {"300 K": [579, 383, 200, 98], "600 K": [704, 506, 313, 141], "900 K": [756, 558, 360, 170]}, "third": {"300 K": [550, 353, 165, 74], "600 K": [664, 466, 274, 125], "900 K": [733, 535, 340, 164]}}, "conductivity_over_relaxation_time_1e18_per_ohm_m_s": {"300 K": [0.016, 0.16, 1.5, 11], "600 K": [0.012, 0.12, 1.1, 9.3], "900 K": [0.0092, 0.092, 0.9, 7.8]}, "conductivity_over_relaxation_time_by_axis_1e18_per_ohm_m_s": {"best conducting": {"300 K": [0.022, 0.22, 2.1, 16], "600 K": [0.017, 0.17, 1.6, 13], "900 K": [0.013, 0.13, 1.3, 11]}, "second": {"300 K": [0.015, 0.15, 1.4, 12], "600 K": [0.012, 0.12, 1.2, 11], "900 K": [0.01, 0.1, 1.0, 8.9]}, "third": {"300 K": [0.011, 0.11, 0.95, 4.7], "600 K": [0.0065, 0.065, 0.61, 4.2], "900 K": [0.0046, 0.046, 0.45, 3.6]}}, "fermi_level_below_the_valence_band_top_eV": {"300 K": [-0.11, -0.04, 0.03, 0.14], "600 K": [-0.28, -0.16, -0.04, 0.11], "900 K": [-0.49, -0.31, -0.13, 0.08]}, "conductivity_mass_in_electron_masses": {"300 K": [1.8, 1.8, 1.9, 2.5], "600 K": [2.4, 2.4, 2.5, 3.0], "900 K": [3.1, 3.1, 3.1, 3.6]}, "seebeck_mass_in_electron_masses": {"300 K": [1.8, 1.8, 1.9, 3.2], "600 K": [2.3, 2.3, 2.4, 2.6], "900 K": [2.3, 2.3, 2.3, 2.3]}, "highest_power_factor_over_relaxation_time_1e10_W_per_m_K2_s": {"300 K": 9.3, "600 K": 17, "900 K": 21}, "doping_at_that_power_factor_per_cm3": {"300 K": 1e+21, "600 K": 7e+20, "900 K": 8e+20}, "seebeck_coefficient_at_that_power_factor_microvolt_per_K": {"300 K": 92, "600 K": 156, "900 K": 181}, "with_a_coefficient_of_at_least_100_microvolt_per_K": {"highest_power_factor_over_relaxation_time_1e10_W_per_m_K2_s": {"300 K": 9.0}, "doping_at_that_power_factor_per_cm3": {"300 K": 8e+20}, "seebeck_coefficient_at_that_power_factor_microvolt_per_K": {"300 K": 101}}, "gap_of_these_bands_eV": 4.61}, "ground_state": {"method": "r²SCAN", "program": "dft", "energy_above_hull_meV_per_atom": 0, "magnetic_order": "none"}, "notes_on_the_results": {"notes": ["The bands are r²SCAN's, corrected by a fit to HSE06's own levels at 49 k-points. Near the edges the fit misses a point that is left out of it by about 12 meV, on average.", "The bands have a gap of 4.61 eV, against a gap of 3.84 eV in r²SCAN with spin–orbit coupling.", "Within 0.3 eV of their top, the valence bands have maxima at the zone-boundary point k = (0.5, −0.5, 0.5) (one valley). Here k is in the reciprocal axes of the conventional cell. Valleys with a barrier of under 15 meV between them count as one. Where two bands cross, the interpolation can make the crossing look like a valley.", "The sums count the calculated bands' states within 1.2 eV of the band edges, with BoltzTraP2's limit on the Fermi function's argument (fd._FD_XMAX) set to 60. For the second set, our script finds the mean squared velocity at each energy in bins of 0.005 meV, on up to eight randomly shifted k-meshes.", "BoltzTraP2 interpolated the bands from 916 k-points that symmetry leaves distinct, and misses further points near the edges by about 1 meV. The crystal's lattice planes lie up to 9.6 Å apart, so each k-point near a band edge was put on a line of 12 across the zone, at right angles to those planes. As a check, the sums were repeated with lines of half as many, and with a Fourier series that is smoother from one line to the next, each time with other random shifts. That changes the given tables of Seebeck coefficients and conductivities by 3% or less, with a coefficient's size taken as at least 86 μV/K and at most 500.", "The highest power factor is sought among the dopings of 10¹⁷ to 10²¹ per cm³ that give the coefficient the carriers' own sign, and leave the Fermi level within 0.5 eV of the gap. At 300 K it is still rising at one of those limits. At 300 K its coefficient is under 100 μV/K in size, so the carriers' own conduction of heat would leave a poor thermoelectric."]}, "run_times": {"this_property": ["r²SCAN+SOC single point with band energies, 7 runs (24 atoms, 24 k-points): from 16 s (bands at 7 k-points) to 82 s (bands at 63 k-points) on 16 vCPUs, summing to 6.1 min.", "Gaussian-process model of a hybrid's correction to the bands, 4 runs: 2 to 3 s each on 4 vCPUs (AMD EPYC), summing to 10 s.", "HSE06+SOC single point with band energies, 6 runs (24 atoms, 12 k-points, light settings): from 49 s to 2.4 min (both of those: bands at 6 k-points) on 32 vCPUs, summing to 11 min.", "r²SCAN+SOC single point with band energies, 9 runs (24 atoms, 24 k-points): from 2.0 min to 5.8 min (both of those: bands at 68 k-points) on 16 vCPUs (Intel Xeon), summing to 29 min.", "BoltzTraP2, band interpolation and Boltzmann transport, 3 runs (24 atoms, 14 bands): from 28 s (916 irreducible k-points) to 31 s (460 irreducible k-points) on 4 vCPUs (Intel Xeon), summing to 90 s.", "BoltzTraP2, band interpolation and search for valleys (24 atoms, 14 bands, 311 irreducible k-points): 3 s on 4 vCPUs (Intel Xeon).", "Together these used 15 vCPU-hours."]}}